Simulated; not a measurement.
{"material": "amorphous Al₈₄Si₁₆ oxide", "nominal_atomic_percent": {"Al": 32.56, "O": 61.24, "Si": 6.2}, "how_its_cells_were_made": "The learned potential PET-MAD-S 1.6 cooled 6 melts of about 98 atoms (starting temperature 3100 to 3600 K) at 69 to 79 K/ps, with its pressure corrected to DFT's, to 45% of their starting temperature, and then to 300 K in a few ps. VASP, in r²SCAN+rVV10 without spin, then relaxed each glass's atoms and volume at 0 K. Springs kept the hot anions from pairing. So fast a quench leaves more disorder than a real glass has, and the composition may really crystallise or unmix.", "cell": "Number 5 of 6. One cell's values scatter about the glass's.", "atoms_in_the_cell": {"Al": 32, "O": 60, "Si": 6}, "structure": {"method": "A learned potential's quench, last relaxed in r²SCAN+rVV10 by our DFT code.", "cubic_cell_side_angstrom": 10.421, "positions_angstrom": {"Al": [[4.7, 7.68, 5.81], [9.9, 1.4, 6.55], [1.58, 6.82, 2.38], [2.59, 4.18, 1.21], [10.14, 8.62, 0.39], [8.22, 2.28, 0.86], [6.47, 0.93, 3.01], [2.87, 5.03, 8.48], [5.84, 3.84, 1.97], [3.56, 1.71, 1.79], [5.12, 4.21, 9.28], [7.82, 8.85, 2.45], [6.02, 5.23, 7.02], [1.95, 9.99, 3.38], [2.31, 0.16, 0.07], [4.01, 1.59, 4.66], [5.24, 1.13, 7.71], [10.0, 4.65, 1.78], [9.58, 4.04, 4.79], [1.18, 6.53, 9.93], [0.44, 2.0, 2.48], [1.9, 3.27, 6.06], [9.69, 6.91, 4.22], [10.24, 1.17, 9.9], [6.77, 5.94, 4.24], [3.1, 2.19, 8.97], [3.33, 10.2, 6.43], [2.19, 7.45, 5.13], [0.25, 5.89, 6.86], [9.33, 10.17, 4.16], [7.78, 1.29, 8.8], [3.78, 4.81, 3.87]], "O": [[3.28, 3.28, 4.81], [8.53, 5.54, 4.52], [4.48, 5.33, 7.88], [10.08, 3.46, 3.23], [4.26, 7.72, 1.56], [2.6, 0.12, 1.9], [3.73, 1.36, 0.1], [1.09, 7.62, 0.94], [6.09, 9.58, 2.29], [1.8, 8.18, 3.55], [2.71, 5.46, 2.56], [2.75, 0.27, 4.77], [3.44, 0.63, 7.96], [8.64, 8.34, 1.07], [0.36, 0.43, 3.34], [9.27, 0.01, 5.81], [6.06, 6.5, 5.77], [1.32, 5.84, 8.23], [6.68, 7.31, 3.02], [6.75, 1.81, 4.52], [1.98, 2.66, 2.03], [8.52, 5.94, 9.89], [4.68, 1.27, 3.11], [3.03, 9.11, 9.94], [5.6, 4.87, 3.44], [7.67, 8.16, 8.47], [9.5, 1.35, 8.25], [9.99, 2.27, 0.99], [0.02, 6.08, 2.87], [3.33, 4.06, 9.94], [9.07, 6.21, 7.35], [10.2, 7.66, 9.26], [5.39, 7.96, 9.65], [0.57, 4.5, 5.79], [6.48, 3.99, 5.9], [6.74, 4.88, 8.56], [5.4, 8.67, 7.1], [8.84, 2.81, 5.8], [6.3, 0.01, 8.73], [8.4, 0.74, 10.37], [4.62, 8.38, 4.17], [3.03, 6.56, 9.89], [2.52, 3.48, 7.65], [6.76, 2.31, 1.87], [1.51, 1.6, 9.55], [4.79, 0.84, 6.0], [0.95, 4.99, 0.62], [3.02, 8.45, 6.27], [8.35, 4.3, 1.23], [0.51, 7.06, 5.54], [4.92, 2.63, 8.58], [6.04, 4.63, 0.38], [7.82, 3.01, 9.67], [8.13, 0.19, 2.97], [4.15, 3.49, 1.94], [9.02, 8.44, 3.83], [1.01, 1.84, 5.98], [0.5, 10.12, 0.19], [3.4, 6.16, 5.08], [6.97, 1.75, 7.23]], "Si": [[5.28, 8.24, 2.73], [7.58, 4.62, 10.05], [6.18, 8.8, 8.5], [3.92, 7.88, 10.35], [8.78, 7.02, 8.71], [7.19, 2.55, 5.84]]}}, "density": {"method": "The volume that VASP's r²SCAN+rVV10 gave after the learned potential's quench.", "known_error": "It was 4% from the measured density (root mean square) in 45 oxide glasses and dense films.", "g_per_cm3": 2.92}, "thermal_conductivity": {"method": "Calculated by the harmonic theory of Allen and Feldman, in r²SCAN+rVV10 without spin, by our plane-wave PAW DFT code. That relaxed the cell's atoms again at its volume, to 0.003 eV/Å, and found its force constants by perturbation theory, at 500 eV and Γ. They were interpolated to 4×4×4 wavevectors, with the long-ranged forces of the Born charges. A mode's diffusivity sums its couplings to the others by the heat flux, and we gave that sum's delta function a Gaussian's standard deviation of 1.6 meV, which is four spacings of the lower half of the modes. The modes have Bose–Einstein statistics, and the structure is frozen at every temperature. Anharmonicity, the long free paths of sound waves, any electrons' heat and a film's interfaces are left out.", "known_error": "It usually reads low, and it failed its check on films. For about 55 bulk oxide glasses at room temperature, it gave a median 0.8 of the measured value, and 0.65 to 1.1 for eight in ten. About a quarter of those were measured as diffusivities, which we multiplied by our own heat capacities. For 19 oxide and nitride films the median was 0.8 too, but that range was 0.5 to 1.6, and it predicted the changes between one laboratory's films no better than assuming none. In–Zn and In–Ga–Zn oxides read 0.45 to 0.75, and no oxide of Hf or Zr could be checked. Other temperatures are nearly unchecked, and the cold values can be much lower still, as Si₃N₄'s was at 100 K.", "at_300_k_w_per_m_k": 1.38, "along_x_y_and_z_at_300_k_w_per_m_k": [1.51, 1.3, 1.33], "by_temperature_w_per_m_k": {"100 K": 0.539, "150 K": 0.844, "200 K": 1.08, "250 K": 1.25, "300 K": 1.38, "400 K": 1.55, "500 K": 1.64, "600 K": 1.7}}, "dielectric_response": {"method": "Perturbation theory in r²SCAN+rVV10 by our DFT code, on a shifted 2×2×2 mesh, with the ions' part from the harmonic modes at Γ. One soft mode can dominate that part in a cell.", "known_error": "These weren't themselves checked against measurements. In 356 oxide cells both constants were a median 2% above those of a method in VASP, whose static constant erred by about 25% against measured oxides. That one was 1.6 to 1.8 times too high for five of nine films with much La or Zr, and only 0.4 to 0.6 of the four highest measured constants, those of Nb₂O₅, SrTa₂O₆, LaLuO₃ and a bismuth borate.", "electronic_dielectric_constant": 2.65, "static_dielectric_constant": 7.27, "mean_born_charges_e": {"Al": 2.72, "O": -1.78, "Si": 3.29}}, "run_times": ["r²SCAN+rVV10 relaxation, perturbation theory with a field and Allen–Feldman sums in our DFT code (98 atoms): 355 s on 16 vCPUs (AMD EPYC)."]}